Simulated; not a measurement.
{"material": "amorphous Si₀.₉Ti₀.₁O₁.₂₂N₀.₅₂ on 4H-SiC", "family": "amorphous insulators on GaN and silicon carbide", "design": {"channel": "4H-SiC", "host": "Si", "guest": "Ti", "share": 0.1, "nitrogen": 0.3}, "what": "one periodic stack of amorphous Si₀.₉Ti₀.₁O₁.₂₂N₀.₅₂ and 4H-SiC(0001), with two interfaces", "formula": "Ti4C120H24N24O56Si156", "method": "Quenched from the melt with the learned potential PET-MAD, and partly relaxed in r²SCAN with the channel's inner planes held. The barriers use this stack's line-up, HSE06 edges for the channel, and dielectric-dependent PBE0 edges for the vibrating glass. The channel is two mirrored halves, whose backs are capped with hydrogen and face each other across a gap.", "check_against_measurements": {"summary": "Barriers for holes were compared with 18 photoemission values from three groups, mostly of simple oxides on GaN. A change of insulator within one group's values was 0.63 eV off, against 1.03 eV for predicting no change, but among the metal oxides alone it was hardly better than predicting no change. Barriers for electrons failed the same check (1.6 eV off, no better than no change), and oxynitrides, the interface's own dipole and the other properties are unchecked.", "properties": {"barrier for holes": {"bar": "missed, with an error in a change of 0.63 eV, where 0.5 was allowed and predicting no change gives 1.03", "least_change_taken_as_resolved": "0.65 eV"}}, "failed": {"barrier for electrons": "an error in a change of 1.63 eV, against a bar of 0.50 and 1.60 for predicting no change"}}, "known_limit": "Against 12 measured cases on GaN and SiC, ten of this method's conduction edges were within about 0.8 eV, as often high as low. MgO's was about 3 eV too low, and that of an oxide of Al and Ti 1.5 eV too high. So a change in the barrier for electrons between insulators was no better than predicting none.", "caveats": ["By our own rule, a cell is partly crystallised if its cations' strongest Bragg peak is over half a perfect crystal's. Glassy ones have 0.15 to 0.4 of it, and some lie between.", "The hybrid's gaps of these glasses can miss those of real films by about 2 eV either way. Silica's is 9.9 eV against a measured 8.9 (Afanas'ev and Stesmans, 2000), and MgO's barriers on GaN are 2.3 eV for holes and 0.1 for electrons, against a measured 1.2 and 2.8 (Supardan and colleagues, 2019)."], "against_photoemission": "This very pair wasn't compared. In the check's SiO₂ on 4H-SiC, the insulator's conduction edge over the channel's valence edge is 0.13 eV above one group's measured value, and the barrier for holes is 0.88 eV above one group's measured value. Nitrogen moves the valence edge, and this design may miss by another amount.", "quench_ps": 13.8, "partly_crystallised": false, "strongest_bragg_peak_of_the_cations": 0.348, "barriers_ev": {"electrons": 1.945, "holes": 1.252}, "r2scan_gap_at_one_k_point_ev": 0.064, "largest_force_left_ev_angstrom": 0.098, "structure_from_learned_potential": {"lattice_angstrom": [[9.228, 5.328, 0.0], [-9.228, 5.328, 0.0], [0.0, 0.0, 44.504]], "sites_fractional": [["Si", 0.9989, 0.4955, 0.6152], ["Si", 0.1647, 0.8324, 0.6131], ["Si", 0.0028, 0.9988, 0.6128], ["Si", 0.1681, 0.3316, 0.6146], ["Si", 0.3288, 0.667, 0.6157], ["Si", 0.3349, 0.1656, 0.6152], ["Si", 0.4988, 0.5098, 0.6181], ["Si", 0.672, 0.8332, 0.6183], ["Si", 0.4935, 0.9936, 0.6172], ["Si", 0.6675, 0.3364, 0.6166], ["Si", 0.8362, 0.6622, 0.6164], ["Si", 0.8357, 0.1648, 0.615], ["C", 0.1633, 0.6636, 0.6008], ["C", 0.3342, 0.9998, 0.6007], ["C", 0.1693, 0.1664, 0.6009], ["C", 0.3323, 0.5016, 0.6019], ["C", 0.5028, 0.8316, 0.6035], ["C", 0.5008, 0.3387, 0.6037], ["C", 0.6697, 0.6673, 0.6038], ["C", 0.8323, 0.998, 0.6015], ["C", 0.6646, 0.1645, 0.6047], ["C", 0.8339, 0.4976, 0.6011], ["C", 0.9976, 0.8298, 0.6011], ["C", 0.0001, 0.3304, 0.6014], ["Si", 0.1659, 0.6656, 0.5587], ["Si", 0.3338, 0.0001, 0.5587], ["Si", 0.1675, 0.1668, 0.5586], ["Si", 0.3334, 0.5006, 0.5592], ["Si", 0.5009, 0.833, 0.5599], ["Si", 0.5003, 0.3351, 0.5599], ["Si", 0.6668, 0.6666, 0.5599], ["Si", 0.8322, 0.9992, 0.5589], ["Si", 0.6659, 0.1661, 0.5599], ["Si", 0.8335, 0.4998, 0.5589], ["Si", 0.9991, 0.8321, 0.5586], ["Si", 1.0, 0.3329, 0.5588], ["C", 0.1667, 0.5, 0.5452], ["C", 0.3333, 0.8333, 0.5452], ["C", 0.1667, 1.0, 0.5452], ["C", 0.3333, 0.3333, 0.5452], ["C", 0.5, 0.6667, 0.5452], ["C", 0.5, 0.1667, 0.5452], ["C", 0.6667, 0.5, 0.5452], ["C", 0.8333, 0.8333, 0.5452], ["C", 0.6667, 1.0, 0.5452], ["C", 0.8333, 0.3333, 0.5452], ["C", 0.0, 0.6667, 0.5452], ["C", 0.0, 0.1667, 0.5452], ["Si", 0.1667, 0.5, 0.5026], ["Si", 0.3333, 0.8333, 0.5026], ["Si", 0.1667, 1.0, 0.5026], ["Si", 0.3333, 0.3333, 0.5026], ["Si", 0.5, 0.6667, 0.5026], ["Si", 0.5, 0.1667, 0.5026], ["Si", 0.6667, 0.5, 0.5026], ["Si", 0.8333, 0.8333, 0.5026], ["Si", 0.6667, 1.0, 0.5026], ["Si", 0.8333, 0.3333, 0.5026], ["Si", 0.0, 0.6667, 0.5026], ["Si", 0.0, 0.1667, 0.5026], ["C", 0.1667, 0.6667, 0.4884], ["C", 0.3333, 0.0, 0.4884], ["C", 0.1667, 0.1667, 0.4884], ["C", 0.3333, 0.5, 0.4884], ["C", 0.5, 0.8333, 0.4884], ["C", 0.5, 0.3333, 0.4884], ["C", 0.6667, 0.6667, 0.4884], ["C", 0.8333, 0.0, 0.4884], ["C", 0.6667, 0.1667, 0.4884], ["C", 0.8333, 0.5, 0.4884], ["C", 0.0, 0.8333, 0.4884], ["C", 0.0, 0.3333, 0.4884], ["Si", 0.1667, 0.6667, 0.446], ["Si", 0.3333, 0.0, 0.446], ["Si", 0.1667, 0.1667, 0.446], ["Si", 0.3333, 0.5, 0.446], ["Si", 0.5, 0.8333, 0.446], ["Si", 0.5, 0.3333, 0.446], ["Si", 0.6667, 0.6667, 0.446], ["Si", 0.8333, 0.0, 0.446], ["Si", 0.6667, 0.1667, 0.446], ["Si", 0.8333, 0.5, 0.446], ["Si", 0.0, 0.8333, 0.446], ["Si", 0.0, 0.3333, 0.446], ["C", 1.0, 0.5, 0.432], ["C", 0.1667, 0.8333, 0.432], ["C", 0.0, 0.0, 0.432], ["C", 0.1667, 0.3333, 0.432], ["C", 0.3333, 0.6667, 0.432], ["C", 0.3333, 0.1667, 0.432], ["C", 0.5, 0.5, 0.432], ["C", 0.6667, 0.8333, 0.432], ["C", 0.5, 1.0, 0.432], ["C", 0.6667, 0.3333, 0.432], ["C", 0.8333, 0.6667, 0.432], ["C", 0.8333, 0.1667, 0.432], ["Si", 1.0, 0.5, 0.3895], ["Si", 0.1667, 0.8333, 0.3895], ["Si", 0.0, 0.0, 0.3895], ["Si", 0.1667, 0.3333, 0.3895], ["Si", 0.3333, 0.6667, 0.3895], ["Si", 0.3333, 0.1667, 0.3895], ["Si", 0.5, 0.5, 0.3895], ["Si", 0.6667, 0.8333, 0.3895], ["Si", 0.5, 1.0, 0.3895], ["Si", 0.6667, 0.3333, 0.3895], ["Si", 0.8333, 0.6667, 0.3895], ["Si", 0.8333, 0.1667, 0.3895], ["C", 0.1667, 0.6667, 0.3753], ["C", 0.3333, 0.0, 0.3753], ["C", 0.1667, 0.1667, 0.3753], ["C", 0.3333, 0.5, 0.3753], ["C", 0.5, 0.8333, 0.3753], ["C", 0.5, 0.3333, 0.3753], ["C", 0.6667, 0.6667, 0.3753], ["C", 0.8333, 0.0, 0.3753], ["C", 0.6667, 0.1667, 0.3753], ["C", 0.8333, 0.5, 0.3753], ["C", 0.0, 0.8333, 0.3753], ["C", 0.0, 0.3333, 0.3753], ["H", 0.1667, 0.6667, 0.3513], ["H", 0.3333, 0.0, 0.3513], ["H", 0.1667, 0.1667, 0.3513], ["H", 0.3333, 0.5, 0.3513], ["H", 0.5, 0.8333, 0.3513], ["H", 0.5, 0.3333, 0.3513], ["H", 0.6667, 0.6667, 0.3513], ["H", 0.8333, 0.0, 0.3513], ["H", 0.6667, 0.1667, 0.3513], ["H", 0.8333, 0.5, 0.3513], ["H", 0.0, 0.8333, 0.3513], ["H", 0.0, 0.3333, 0.3513], ["Si", 0.0006, 0.5046, 0.0081], ["Si", 0.1768, 0.8393, 0.9976], ["Si", 0.0169, 0.0038, 0.9943], ["Si", 0.1626, 0.3403, 0.9996], ["Si", 0.3327, 0.6631, 0.0015], ["Si", 0.3459, 0.1787, 0.0009], ["Si", 0.4989, 0.5077, 0.0013], ["Si", 0.667, 0.8363, 0.9979], ["Si", 0.4981, 0.002, 0.0074], ["Si", 0.6659, 0.3406, 0.0042], ["Si", 0.8293, 0.6676, 0.9985], ["Si", 0.8313, 0.1772, 0.9964], ["C", 0.1693, 0.672, 0.0142], ["C", 0.3332, 0.0051, 0.0151], ["C", 0.1712, 0.1734, 0.0112], ["C", 0.3302, 0.4993, 0.0154], ["C", 0.5004, 0.8351, 0.0136], ["C", 0.5027, 0.3435, 0.0163], ["C", 0.6684, 0.6732, 0.014], ["C", 0.8404, 0.0076, 0.0079], ["C", 0.666, 0.1696, 0.014], ["C", 0.8353, 0.5066, 0.0153], ["C", 0.0033, 0.8338, 0.0106], ["C", 0.9954, 0.3342, 0.0148], ["Si", 0.167, 0.6681, 0.0575], ["Si", 0.3326, 0.0007, 0.0577], ["Si", 0.167, 0.1677, 0.0556], ["Si", 0.3326, 0.4992, 0.0573], ["Si", 0.5004, 0.8331, 0.0572], ["Si", 0.4997, 0.3352, 0.0578], ["Si", 0.6675, 0.6683, 0.0565], ["Si", 0.8357, 0.0015, 0.0546], ["Si", 0.6669, 0.1668, 0.0575], ["Si", 0.8337, 0.502, 0.0581], ["Si", 0.0004, 0.8338, 0.0552], ["Si", 0.999, 0.3324, 0.0575], ["C", 0.1667, 0.5, 0.0706], ["C", 0.3333, 0.8333, 0.0706], ["C", 0.1667, 1.0, 0.0706], ["C", 0.3333, 0.3333, 0.0706], ["C", 0.5, 0.6667, 0.0706], ["C", 0.5, 0.1667, 0.0706], ["C", 0.6667, 0.5, 0.0706], ["C", 0.8333, 0.8333, 0.0706], ["C", 0.6667, 1.0, 0.0706], ["C", 0.8333, 0.3333, 0.0706], ["C", 0.0, 0.6667, 0.0706], ["C", 0.0, 0.1667, 0.0706], ["Si", 0.1667, 0.5, 0.1132], ["Si", 0.3333, 0.8333, 0.1132], ["Si", 0.1667, 1.0, 0.1132], ["Si", 0.3333, 0.3333, 0.1132], ["Si", 0.5, 0.6667, 0.1132], ["Si", 0.5, 0.1667, 0.1132], ["Si", 0.6667, 0.5, 0.1132], ["Si", 0.8333, 0.8333, 0.1132], ["Si", 0.6667, 1.0, 0.1132], ["Si", 0.8333, 0.3333, 0.1132], ["Si", 0.0, 0.6667, 0.1132], ["Si", 0.0, 0.1667, 0.1132], ["C", 0.1667, 0.6667, 0.1273], ["C", 0.3333, 0.0, 0.1273], ["C", 0.1667, 0.1667, 0.1273], ["C", 0.3333, 0.5, 0.1273], ["C", 0.5, 0.8333, 0.1273], ["C", 0.5, 0.3333, 0.1273], ["C", 0.6667, 0.6667, 0.1273], ["C", 0.8333, 0.0, 0.1273], ["C", 0.6667, 0.1667, 0.1273], ["C", 0.8333, 0.5, 0.1273], ["C", 0.0, 0.8333, 0.1273], ["C", 0.0, 0.3333, 0.1273], ["Si", 0.1667, 0.6667, 0.1697], ["Si", 0.3333, 0.0, 0.1697], ["Si", 0.1667, 0.1667, 0.1697], ["Si", 0.3333, 0.5, 0.1697], ["Si", 0.5, 0.8333, 0.1697], ["Si", 0.5, 0.3333, 0.1697], ["Si", 0.6667, 0.6667, 0.1697], ["Si", 0.8333, 0.0, 0.1697], ["Si", 0.6667, 0.1667, 0.1697], ["Si", 0.8333, 0.5, 0.1697], ["Si", 0.0, 0.8333, 0.1697], ["Si", 0.0, 0.3333, 0.1697], ["C", 1.0, 0.5, 0.1838], ["C", 0.1667, 0.8333, 0.1838], ["C", 0.0, 0.0, 0.1838], ["C", 0.1667, 0.3333, 0.1838], ["C", 0.3333, 0.6667, 0.1838], ["C", 0.3333, 0.1667, 0.1838], ["C", 0.5, 0.5, 0.1838], ["C", 0.6667, 0.8333, 0.1838], ["C", 0.5, 1.0, 0.1838], ["C", 0.6667, 0.3333, 0.1838], ["C", 0.8333, 0.6667, 0.1838], ["C", 0.8333, 0.1667, 0.1838], ["Si", 1.0, 0.5, 0.2263], ["Si", 0.1667, 0.8333, 0.2263], ["Si", 0.0, 0.0, 0.2263], ["Si", 0.1667, 0.3333, 0.2263], ["Si", 0.3333, 0.6667, 0.2263], ["Si", 0.3333, 0.1667, 0.2263], ["Si", 0.5, 0.5, 0.2263], ["Si", 0.6667, 0.8333, 0.2263], ["Si", 0.5, 1.0, 0.2263], ["Si", 0.6667, 0.3333, 0.2263], ["Si", 0.8333, 0.6667, 0.2263], ["Si", 0.8333, 0.1667, 0.2263], ["C", 0.1667, 0.6667, 0.2405], ["C", 0.3333, 0.0, 0.2405], ["C", 0.1667, 0.1667, 0.2405], ["C", 0.3333, 0.5, 0.2405], ["C", 0.5, 0.8333, 0.2405], ["C", 0.5, 0.3333, 0.2405], ["C", 0.6667, 0.6667, 0.2405], ["C", 0.8333, 0.0, 0.2405], ["C", 0.6667, 0.1667, 0.2405], ["C", 0.8333, 0.5, 0.2405], ["C", 0.0, 0.8333, 0.2405], ["C", 0.0, 0.3333, 0.2405], ["H", 0.1667, 0.6667, 0.2645], ["H", 0.3333, 0.0, 0.2645], ["H", 0.1667, 0.1667, 0.2645], ["H", 0.3333, 0.5, 0.2645], ["H", 0.5, 0.8333, 0.2645], ["H", 0.5, 0.3333, 0.2645], ["H", 0.6667, 0.6667, 0.2645], ["H", 0.8333, 0.0, 0.2645], ["H", 0.6667, 0.1667, 0.2645], ["H", 0.8333, 0.5, 0.2645], ["H", 0.0, 0.8333, 0.2645], ["H", 0.0, 0.3333, 0.2645], ["Si", 0.1108, 0.5457, 0.7771], ["Si", 0.6074, 0.7954, 0.7842], ["Si", 0.0823, 0.1102, 0.8575], ["O", 0.39, 0.1887, 0.966], ["O", 0.8212, 0.2148, 0.961], ["Si", 0.1302, 0.8851, 0.7121], ["Ti", 0.4412, 0.1439, 0.8121], ["O", 0.5979, 0.1831, 0.9271], ["Si", 0.1072, 0.9444, 0.777], ["N", 0.0565, 0.803, 0.9134], ["O", 0.6463, 0.6178, 0.708], ["O", 0.9524, 0.0814, 0.6985], ["O", 0.7165, 0.9283, 0.8046], ["O", 0.6971, 0.2471, 0.7399], ["Ti", 0.0121, 0.629, 0.9022], ["O", 0.7979, 0.6384, 0.9617], ["O", 0.3106, 0.6842, 0.6524], ["N", 0.7052, 0.8451, 0.6595], ["O", 0.7604, 0.8896, 0.7261], ["O", 0.2462, 0.486, 0.6999], ["O", 0.9935, 0.8287, 0.8018], ["Si", 0.5029, 0.6589, 0.8686], ["O", 0.4277, 0.9936, 0.7457], ["O", 0.5161, 0.8158, 0.8616], ["O", 0.4563, 0.8642, 0.9285], ["O", 0.8609, 0.1536, 0.6535], ["O", 0.3385, 0.1606, 0.6516], ["O", 0.2537, 0.0645, 0.7927], ["O", 0.4048, 0.985, 0.8779], ["O", 0.1552, 0.2767, 0.8477], ["O", 0.8348, 0.4851, 0.7047], ["Si", 0.8695, 0.007, 0.6667], ["Si", 0.3213, 0.4259, 0.675], ["N", 0.9756, 0.47, 0.655], ["Ti", 0.0198, 0.342, 0.6759], ["N", 0.8459, 0.4581, 0.9236], ["Si", 0.1058, 0.6392, 0.8372], ["Si", 0.5568, 0.1138, 0.7242], ["O", 0.7688, 0.0339, 0.8584], ["Si", 0.2165, 0.4978, 0.9406], ["O", 0.627, 0.0272, 0.7076], ["Si", 0.2907, 0.7602, 0.9411], ["N", 0.4845, 0.7337, 0.7051], ["O", 0.3638, 0.3296, 0.696], ["Si", 0.7529, 0.4398, 0.7824], ["N", 0.7707, 0.7605, 0.8443], ["Si", 0.3468, 0.5979, 0.7272], ["N", 0.3076, 0.1033, 0.9144], ["N", 0.9213, 0.4614, 0.7657], ["N", 0.6196, 0.2956, 0.8007], ["Si", 0.8546, 0.3858, 0.7307], ["O", 0.8424, 0.6388, 0.6535], ["O", 0.1704, 0.8319, 0.6497], ["Si", 0.8323, 0.4925, 0.6685], ["Si", 0.7774, 0.2718, 0.9294], ["Si", 0.8386, 0.0793, 0.8916], ["N", 0.317, 0.6456, 0.9642], ["Si", 0.6089, 0.8849, 0.7239], ["O", 0.6792, 0.4815, 0.7542], ["Si", 0.1624, 0.9526, 0.935], ["O", 0.6738, 0.3615, 0.9687], ["O", 0.0154, 0.0065, 0.7565], ["N", 0.1693, 0.6076, 0.9197], ["O", 0.9705, 0.0237, 0.8305], ["N", 0.6293, 0.6297, 0.8503], ["Si", 0.8877, 0.7162, 0.8264], ["Si", 0.304, 0.824, 0.6663], ["Si", 0.3416, 0.0963, 0.876], ["O", 0.9614, 0.841, 0.7074], ["O", 0.4915, 0.5211, 0.9653], ["Si", 0.4182, 0.8877, 0.8518], ["O", 0.9585, 0.3357, 0.7145], ["Ti", 0.5625, 0.4229, 0.8312], ["O", 0.4633, 0.679, 0.8011], ["O", 0.1305, 0.3608, 0.9641], ["N", 0.5561, 0.4076, 0.9229], ["Si", 0.4727, 0.5068, 0.9284], ["O", 0.6857, 0.7123, 0.769], ["N", 0.4267, 0.4097, 0.8069], ["O", 0.6856, 0.3566, 0.6536], ["O", 0.2999, 0.4301, 0.9215], ["O", 0.069, 0.0014, 0.9587], ["N", 0.482, 0.5467, 0.6568], ["O", 0.4579, 0.9797, 0.8212], ["O", 0.997, 0.9968, 0.6494], ["Si", 0.6096, 0.5794, 0.7442], ["N", 0.1952, 0.4604, 0.7971], ["Si", 0.7977, 0.9335, 0.8352], ["O", 0.1101, 0.6589, 0.8015], ["Si", 0.59, 0.6879, 0.6814], ["O", 0.2102, 0.0557, 0.7038], ["N", 0.537, 0.6664, 0.9084], ["Si", 0.1965, 0.4354, 0.8371], ["O", 0.9965, 0.0918, 0.8892], ["O", 0.3423, 0.5367, 0.8572], ["N", 0.2469, 0.8213, 0.702], ["O", 0.4565, 0.9643, 0.6538], ["O", 0.5574, 0.8675, 0.7583], ["Si", 0.3531, 0.1785, 0.6875], ["Si", 0.9324, 0.9612, 0.7246], ["O", 0.7335, 0.9568, 0.9146], ["Si", 0.5877, 0.8251, 0.9279], ["N", 0.1429, 0.852, 0.7498], ["Si", 0.724, 0.4854, 0.9423], ["N", 0.2459, 0.6516, 0.7494], ["O", 0.9783, 0.6678, 0.8513], ["O", 0.64, 0.819, 0.9621], ["N", 0.2269, 0.8617, 0.9597], ["N", 0.4524, 0.232, 0.8519], ["O", 0.1798, 0.0349, 0.8612], ["N", 0.1721, 0.3371, 0.6533], ["N", 0.4238, 0.5242, 0.7499], ["O", 0.0728, 0.479, 0.8475], ["Si", 0.4662, 0.2207, 0.9325], ["O", 0.8518, 0.2295, 0.9026], ["Si", 0.3742, 0.5092, 0.7879], ["Si", 0.2838, 0.8282, 0.7406], ["O", 0.7836, 0.5587, 0.8104], ["O", 0.2537, 0.7517, 0.852], ["O", 0.4937, 0.1797, 0.7004]]}, "structure_after_r2scan": {"lattice_angstrom": [[9.228, 5.328, 0.0], [-9.228, 5.328, 0.0], [0.0, 0.0, 44.504]], "sites_fractional": [["Si", 0.9972, 0.4931, 0.6157], ["Si", 0.1639, 0.8303, 0.6132], ["Si", 0.0016, 0.9967, 0.6131], ["Si", 0.1675, 0.3293, 0.6147], ["Si", 0.3277, 0.6648, 0.6155], ["Si", 0.3338, 0.1628, 0.6152], ["Si", 0.4974, 0.5067, 0.618], ["Si", 0.6705, 0.8304, 0.6184], ["Si", 0.4919, 0.9909, 0.6172], ["Si", 0.6663, 0.3341, 0.6167], ["Si", 0.8351, 0.6594, 0.6165], ["Si", 0.8351, 0.1624, 0.6154], ["C", 0.1624, 0.6619, 0.6006], ["C", 0.3331, 0.9978, 0.6005], ["C", 0.1683, 0.1636, 0.6008], ["C", 0.3315, 0.4999, 0.6016], ["C", 0.5018, 0.8296, 0.6031], ["C", 0.4993, 0.3359, 0.6035], ["C", 0.6688, 0.6651, 0.6036], ["C", 0.8315, 0.9961, 0.6014], ["C", 0.6639, 0.1623, 0.6048], ["C", 0.8324, 0.4954, 0.6008], ["C", 0.9969, 0.8281, 0.6011], ["C", 0.9993, 0.3283, 0.6013], ["Si", 0.1654, 0.6651, 0.5588], ["Si", 0.3336, 0.9998, 0.5588], ["Si", 0.1673, 0.1663, 0.5588], ["Si", 0.3331, 0.5002, 0.5593], ["Si", 0.5008, 0.8326, 0.5599], ["Si", 0.5001, 0.3346, 0.56], ["Si", 0.6668, 0.6662, 0.56], ["Si", 0.832, 0.9988, 0.559], ["Si", 0.6658, 0.1656, 0.5601], ["Si", 0.8333, 0.4995, 0.559], ["Si", 0.999, 0.8317, 0.5588], ["Si", 0.9998, 0.3325, 0.559], ["C", 0.1667, 0.5, 0.5452], ["C", 0.3333, 0.8333, 0.5452], ["C", 0.1667, 1.0, 0.5452], ["C", 0.3333, 0.3333, 0.5452], ["C", 0.5, 0.6667, 0.5452], ["C", 0.5, 0.1667, 0.5452], ["C", 0.6667, 0.5, 0.5452], ["C", 0.8333, 0.8333, 0.5452], ["C", 0.6667, 1.0, 0.5452], ["C", 0.8333, 0.3333, 0.5452], ["C", 0.0, 0.6667, 0.5452], ["C", 0.0, 0.1667, 0.5452], ["Si", 0.1667, 0.5, 0.5026], ["Si", 0.3333, 0.8333, 0.5026], ["Si", 0.1667, 1.0, 0.5026], ["Si", 0.3333, 0.3333, 0.5026], ["Si", 0.5, 0.6667, 0.5026], ["Si", 0.5, 0.1667, 0.5026], ["Si", 0.6667, 0.5, 0.5026], ["Si", 0.8333, 0.8333, 0.5026], ["Si", 0.6667, 1.0, 0.5026], ["Si", 0.8333, 0.3333, 0.5026], ["Si", 0.0, 0.6667, 0.5026], ["Si", 0.0, 0.1667, 0.5026], ["C", 0.1667, 0.6667, 0.4884], ["C", 0.3333, 0.0, 0.4884], ["C", 0.1667, 0.1667, 0.4884], ["C", 0.3333, 0.5, 0.4884], ["C", 0.5, 0.8333, 0.4884], ["C", 0.5, 0.3333, 0.4884], ["C", 0.6667, 0.6667, 0.4884], ["C", 0.8333, 0.0, 0.4884], ["C", 0.6667, 0.1667, 0.4884], ["C", 0.8333, 0.5, 0.4884], ["C", 0.0, 0.8333, 0.4884], ["C", 0.0, 0.3333, 0.4884], ["Si", 0.1667, 0.6667, 0.446], ["Si", 0.3333, 0.0, 0.446], ["Si", 0.1667, 0.1667, 0.446], ["Si", 0.3333, 0.5, 0.446], ["Si", 0.5, 0.8333, 0.446], ["Si", 0.5, 0.3333, 0.446], ["Si", 0.6667, 0.6667, 0.446], ["Si", 0.8333, 0.0, 0.446], ["Si", 0.6667, 0.1667, 0.446], ["Si", 0.8333, 0.5, 0.446], ["Si", 0.0, 0.8333, 0.446], ["Si", 0.0, 0.3333, 0.446], ["C", 1.0, 0.5, 0.432], ["C", 0.1667, 0.8333, 0.432], ["C", 0.0, 0.0, 0.432], ["C", 0.1667, 0.3333, 0.432], ["C", 0.3333, 0.6667, 0.432], ["C", 0.3333, 0.1667, 0.432], ["C", 0.5, 0.5, 0.432], ["C", 0.6667, 0.8333, 0.432], ["C", 0.5, 1.0, 0.432], ["C", 0.6667, 0.3333, 0.432], ["C", 0.8333, 0.6667, 0.432], ["C", 0.8333, 0.1667, 0.432], ["Si", 1.0, 0.5, 0.3895], ["Si", 0.1667, 0.8333, 0.3895], ["Si", 0.0, 0.0, 0.3895], ["Si", 0.1667, 0.3333, 0.3895], ["Si", 0.3333, 0.6667, 0.3895], ["Si", 0.3333, 0.1667, 0.3895], ["Si", 0.5, 0.5, 0.3895], ["Si", 0.6667, 0.8333, 0.3895], ["Si", 0.5, 1.0, 0.3895], ["Si", 0.6667, 0.3333, 0.3895], ["Si", 0.8333, 0.6667, 0.3895], ["Si", 0.8333, 0.1667, 0.3895], ["C", 0.1667, 0.6667, 0.3753], ["C", 0.3333, 0.0, 0.3753], ["C", 0.1667, 0.1667, 0.3753], ["C", 0.3333, 0.5, 0.3753], ["C", 0.5, 0.8333, 0.3753], ["C", 0.5, 0.3333, 0.3753], ["C", 0.6667, 0.6667, 0.3753], ["C", 0.8333, 0.0, 0.3753], ["C", 0.6667, 0.1667, 0.3753], ["C", 0.8333, 0.5, 0.3753], ["C", 0.0, 0.8333, 0.3753], ["C", 0.0, 0.3333, 0.3753], ["H", 0.1667, 0.6667, 0.3513], ["H", 0.3333, 0.0, 0.3513], ["H", 0.1667, 0.1667, 0.3513], ["H", 0.3333, 0.5, 0.3513], ["H", 0.5, 0.8333, 0.3513], ["H", 0.5, 0.3333, 0.3513], ["H", 0.6667, 0.6667, 0.3513], ["H", 0.8333, 0.0, 0.3513], ["H", 0.6667, 0.1667, 0.3513], ["H", 0.8333, 0.5, 0.3513], ["H", 0.0, 0.8333, 0.3513], ["H", 0.0, 0.3333, 0.3513], ["Si", 0.0008, 0.5058, 0.9991], ["Si", 0.1767, 0.834, 0.9979], ["Si", 0.0162, 0.0003, 0.9942], ["Si", 0.1599, 0.3363, 1.0], ["Si", 0.3297, 0.6607, 0.0018], ["Si", 0.3453, 0.1762, 0.0007], ["Si", 0.4972, 0.5048, 0.0012], ["Si", 0.6661, 0.834, 0.9977], ["Si", 0.4989, 0.0019, 0.0071], ["Si", 0.6683, 0.3414, 0.004], ["Si", 0.8277, 0.6617, 0.9984], ["Si", 0.8342, 0.1774, 0.9962], ["C", 0.1709, 0.6715, 0.0151], ["C", 0.333, 0.0039, 0.0151], ["C", 0.1706, 0.1701, 0.0114], ["C", 0.3296, 0.497, 0.0156], ["C", 0.5006, 0.834, 0.0136], ["C", 0.5021, 0.3412, 0.016], ["C", 0.6672, 0.6713, 0.0138], ["C", 0.84, 0.005, 0.0077], ["C", 0.6673, 0.1692, 0.014], ["C", 0.8341, 0.5046, 0.0158], ["C", 0.0023, 0.8307, 0.0106], ["C", 0.9952, 0.3332, 0.0146], ["Si", 0.1658, 0.6666, 0.0565], ["Si", 0.3326, 0.9999, 0.0574], ["Si", 0.1666, 0.1671, 0.0554], ["Si", 0.3317, 0.4987, 0.0571], ["Si", 0.4996, 0.8329, 0.057], ["Si", 0.5, 0.3354, 0.0575], ["Si", 0.6673, 0.6674, 0.0562], ["Si", 0.8361, 0.0015, 0.0543], ["Si", 0.6677, 0.1673, 0.0572], ["Si", 0.8348, 0.5018, 0.057], ["Si", 0.9999, 0.832, 0.055], ["Si", 0.9986, 0.3337, 0.0561], ["C", 0.1667, 0.5, 0.0706], ["C", 0.3333, 0.8333, 0.0706], ["C", 0.1667, 1.0, 0.0706], ["C", 0.3333, 0.3333, 0.0706], ["C", 0.5, 0.6667, 0.0706], ["C", 0.5, 0.1667, 0.0706], ["C", 0.6667, 0.5, 0.0706], ["C", 0.8333, 0.8333, 0.0706], ["C", 0.6667, 1.0, 0.0706], ["C", 0.8333, 0.3333, 0.0706], ["C", 0.0, 0.6667, 0.0706], ["C", 0.0, 0.1667, 0.0706], ["Si", 0.1667, 0.5, 0.1132], ["Si", 0.3333, 0.8333, 0.1132], ["Si", 0.1667, 1.0, 0.1132], ["Si", 0.3333, 0.3333, 0.1132], ["Si", 0.5, 0.6667, 0.1132], ["Si", 0.5, 0.1667, 0.1132], ["Si", 0.6667, 0.5, 0.1132], ["Si", 0.8333, 0.8333, 0.1132], ["Si", 0.6667, 1.0, 0.1132], ["Si", 0.8333, 0.3333, 0.1132], ["Si", 0.0, 0.6667, 0.1132], ["Si", 0.0, 0.1667, 0.1132], ["C", 0.1667, 0.6667, 0.1273], ["C", 0.3333, 0.0, 0.1273], ["C", 0.1667, 0.1667, 0.1273], ["C", 0.3333, 0.5, 0.1273], ["C", 0.5, 0.8333, 0.1273], ["C", 0.5, 0.3333, 0.1273], ["C", 0.6667, 0.6667, 0.1273], ["C", 0.8333, 0.0, 0.1273], ["C", 0.6667, 0.1667, 0.1273], ["C", 0.8333, 0.5, 0.1273], ["C", 0.0, 0.8333, 0.1273], ["C", 0.0, 0.3333, 0.1273], ["Si", 0.1667, 0.6667, 0.1697], ["Si", 0.3333, 0.0, 0.1697], ["Si", 0.1667, 0.1667, 0.1697], ["Si", 0.3333, 0.5, 0.1697], ["Si", 0.5, 0.8333, 0.1697], ["Si", 0.5, 0.3333, 0.1697], ["Si", 0.6667, 0.6667, 0.1697], ["Si", 0.8333, 0.0, 0.1697], ["Si", 0.6667, 0.1667, 0.1697], ["Si", 0.8333, 0.5, 0.1697], ["Si", 0.0, 0.8333, 0.1697], ["Si", 0.0, 0.3333, 0.1697], ["C", 1.0, 0.5, 0.1838], ["C", 0.1667, 0.8333, 0.1838], ["C", 0.0, 0.0, 0.1838], ["C", 0.1667, 0.3333, 0.1838], ["C", 0.3333, 0.6667, 0.1838], ["C", 0.3333, 0.1667, 0.1838], ["C", 0.5, 0.5, 0.1838], ["C", 0.6667, 0.8333, 0.1838], ["C", 0.5, 1.0, 0.1838], ["C", 0.6667, 0.3333, 0.1838], ["C", 0.8333, 0.6667, 0.1838], ["C", 0.8333, 0.1667, 0.1838], ["Si", 1.0, 0.5, 0.2263], ["Si", 0.1667, 0.8333, 0.2263], ["Si", 0.0, 0.0, 0.2263], ["Si", 0.1667, 0.3333, 0.2263], ["Si", 0.3333, 0.6667, 0.2263], ["Si", 0.3333, 0.1667, 0.2263], ["Si", 0.5, 0.5, 0.2263], ["Si", 0.6667, 0.8333, 0.2263], ["Si", 0.5, 1.0, 0.2263], ["Si", 0.6667, 0.3333, 0.2263], ["Si", 0.8333, 0.6667, 0.2263], ["Si", 0.8333, 0.1667, 0.2263], ["C", 0.1667, 0.6667, 0.2405], ["C", 0.3333, 0.0, 0.2405], ["C", 0.1667, 0.1667, 0.2405], ["C", 0.3333, 0.5, 0.2405], ["C", 0.5, 0.8333, 0.2405], ["C", 0.5, 0.3333, 0.2405], ["C", 0.6667, 0.6667, 0.2405], ["C", 0.8333, 0.0, 0.2405], ["C", 0.6667, 0.1667, 0.2405], ["C", 0.8333, 0.5, 0.2405], ["C", 0.0, 0.8333, 0.2405], ["C", 0.0, 0.3333, 0.2405], ["H", 0.1667, 0.6667, 0.2645], ["H", 0.3333, 0.0, 0.2645], ["H", 0.1667, 0.1667, 0.2645], ["H", 0.3333, 0.5, 0.2645], ["H", 0.5, 0.8333, 0.2645], ["H", 0.5, 0.3333, 0.2645], ["H", 0.6667, 0.6667, 0.2645], ["H", 0.8333, 0.0, 0.2645], ["H", 0.6667, 0.1667, 0.2645], ["H", 0.8333, 0.5, 0.2645], ["H", 0.0, 0.8333, 0.2645], ["H", 0.0, 0.3333, 0.2645], ["Si", 0.1094, 0.5346, 0.7772], ["Si", 0.6064, 0.7845, 0.7841], ["Si", 0.0794, 0.0978, 0.8574], ["O", 0.3882, 0.1831, 0.9658], ["O", 0.8192, 0.2077, 0.9603], ["Si", 0.1293, 0.878, 0.7122], ["Ti", 0.4374, 0.1308, 0.8123], ["O", 0.5959, 0.1766, 0.9266], ["Si", 0.1024, 0.9321, 0.7773], ["N", 0.0541, 0.7966, 0.9133], ["O", 0.6425, 0.6054, 0.7075], ["O", 0.9505, 0.0743, 0.699], ["O", 0.7147, 0.9151, 0.8049], ["O", 0.6951, 0.2388, 0.7392], ["Ti", 0.0112, 0.6215, 0.9029], ["O", 0.7953, 0.6324, 0.9615], ["O", 0.3091, 0.6802, 0.6521], ["N", 0.7037, 0.8399, 0.6591], ["O", 0.7567, 0.8758, 0.7239], ["O", 0.2456, 0.4788, 0.6997], ["O", 0.9882, 0.8136, 0.8013], ["Si", 0.4992, 0.6468, 0.8686], ["O", 0.4265, 0.9828, 0.7451], ["O", 0.5119, 0.8028, 0.8603], ["O", 0.452, 0.8547, 0.9275], ["O", 0.8591, 0.149, 0.6534], ["O", 0.3385, 0.1559, 0.6514], ["O", 0.2489, 0.0523, 0.7927], ["O", 0.4037, 0.9755, 0.8774], ["O", 0.1527, 0.2627, 0.8464], ["O", 0.8327, 0.4776, 0.7044], ["Si", 0.8667, 0.0029, 0.6672], ["Si", 0.3209, 0.4192, 0.6748], ["N", 0.9736, 0.4679, 0.6544], ["Ti", 0.0236, 0.3418, 0.6768], ["N", 0.8413, 0.4519, 0.9223], ["Si", 0.1028, 0.6264, 0.8373], ["Si", 0.5555, 0.1043, 0.724], ["O", 0.7665, 0.0247, 0.8581], ["Si", 0.213, 0.4904, 0.9413], ["O", 0.6262, 0.0183, 0.7072], ["Si", 0.2876, 0.7528, 0.9413], ["N", 0.4829, 0.7251, 0.7051], ["O", 0.3639, 0.3232, 0.6957], ["Si", 0.7487, 0.429, 0.7826], ["N", 0.7668, 0.7476, 0.8446], ["Si", 0.3461, 0.5888, 0.7273], ["N", 0.3071, 0.0954, 0.9143], ["N", 0.9185, 0.4533, 0.7657], ["N", 0.6147, 0.285, 0.8005], ["Si", 0.8528, 0.3787, 0.7307], ["O", 0.8411, 0.6354, 0.6533], ["O", 0.1699, 0.8285, 0.6496], ["Si", 0.8326, 0.4888, 0.6683], ["Si", 0.7758, 0.2665, 0.9292], ["Si", 0.8359, 0.0721, 0.8913], ["N", 0.3149, 0.6394, 0.9643], ["Si", 0.6074, 0.8761, 0.7239], ["O", 0.6768, 0.4709, 0.7539], ["Si", 0.161, 0.9454, 0.9352], ["O", 0.6727, 0.3549, 0.9682], ["O", 0.0104, 0.994, 0.7564], ["N", 0.1654, 0.6, 0.9199], ["O", 0.9668, 0.0072, 0.8309], ["N", 0.6229, 0.6154, 0.8495], ["Si", 0.8839, 0.7043, 0.8267], ["Si", 0.3023, 0.8188, 0.6665], ["Si", 0.3389, 0.0855, 0.8761], ["O", 0.961, 0.8331, 0.7069], ["O", 0.4876, 0.5152, 0.9651], ["Si", 0.4126, 0.8745, 0.8517], ["O", 0.9584, 0.3291, 0.715], ["Ti", 0.5591, 0.4138, 0.831], ["O", 0.4601, 0.6663, 0.8], ["O", 0.1351, 0.3498, 0.9639], ["N", 0.5533, 0.4016, 0.9228], ["Si", 0.4696, 0.5002, 0.9284], ["O", 0.6843, 0.7034, 0.7679], ["N", 0.4239, 0.3955, 0.8062], ["O", 0.6827, 0.3556, 0.6535], ["O", 0.2979, 0.4269, 0.921], ["O", 0.0692, 0.9962, 0.9587], ["N", 0.4808, 0.5421, 0.6564], ["O", 0.4486, 0.9633, 0.8206], ["O", 0.9943, 0.9942, 0.6495], ["Si", 0.6065, 0.5679, 0.7439], ["N", 0.193, 0.4482, 0.7965], ["Si", 0.794, 0.9203, 0.8358], ["O", 0.1117, 0.6492, 0.8016], ["Si", 0.5897, 0.6812, 0.6815], ["O", 0.2086, 0.0481, 0.7032], ["N", 0.5364, 0.6598, 0.9081], ["Si", 0.1938, 0.4221, 0.8365], ["O", 0.994, 0.0847, 0.8889], ["O", 0.3393, 0.5229, 0.8567], ["N", 0.2441, 0.8128, 0.7019], ["O", 0.4539, 0.9591, 0.6535], ["O", 0.5617, 0.8624, 0.7584], ["Si", 0.3524, 0.1717, 0.6874], ["Si", 0.9294, 0.9506, 0.7244], ["O", 0.7307, 0.9482, 0.9139], ["Si", 0.5847, 0.8182, 0.9277], ["N", 0.1408, 0.8434, 0.7496], ["Si", 0.7226, 0.48, 0.9423], ["N", 0.2446, 0.6422, 0.7492], ["O", 0.9742, 0.6539, 0.8508], ["O", 0.6377, 0.8151, 0.9619], ["N", 0.2274, 0.8572, 0.9598], ["N", 0.4481, 0.2188, 0.851], ["O", 0.1771, 0.023, 0.8613], ["N", 0.1734, 0.3324, 0.6529], ["N", 0.4215, 0.5121, 0.7493], ["O", 0.0703, 0.4658, 0.8468], ["Si", 0.4652, 0.215, 0.9325], ["O", 0.8477, 0.2217, 0.902], ["Si", 0.3717, 0.4956, 0.7875], ["Si", 0.2807, 0.8179, 0.7407], ["O", 0.7779, 0.5477, 0.8102], ["O", 0.2475, 0.7394, 0.8531], ["O", 0.4916, 0.1692, 0.6999]]}, "definitions": "The barrier for holes is the channel's valence edge less the insulator's, and that for electrons is the insulator's conduction edge less the channel's. By our own rule, the glass's valence edge passes over one filled level for every 20 anions, which in oxides usually puts it 0.2 to 0.7 eV under the highest, and with nitrogen can put it further. Its conduction edge passes over up to as many empty levels that are spread over fewer than ten atoms.", "run_times": ["r²SCAN and HSE06 on the channel's crystal (8 atoms): 8 s on 16 vCPUs (Intel Xeon).", "melt, quench and vibrations of the glass with PET-MAD, 6 runs (115 atoms): 1,601 to 1,998 s each on 4 vCPUs (Intel Xeon).", "r²SCAN relaxation of the glass in the DFT code, 6 runs (115 atoms): 264 to 386 s each on 16 vCPUs (Intel Xeon).", "levels of the glass in the DFT code, once with HSE06 and twice with dielectric-dependent PBE0, 6 runs (115 atoms): 275 to 444 s each on 16 vCPUs (Intel Xeon).", "melt and quench of the insulator on the channel with PET-MAD, 10 runs (288 atoms): 692 to 4,522 s each on 16 vCPUs (AMD EPYC, Intel Xeon).", "r²SCAN relaxation of the stack in the DFT code, 10 runs (384 atoms): 198 to 765 s each on 16 vCPUs (Intel Xeon)."]}